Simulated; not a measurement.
{"material": "amorphous Zr₀.₈Ti₀.₂O₂ on GaN", "family": "amorphous insulators on GaN and silicon carbide", "design": {"channel": "GaN", "host": "Zr", "guest": "Ti", "share": 0.2, "nitrogen": 0}, "what": "one cell of amorphous Zr₀.₈Ti₀.₂O₂", "formula": "Ti7Zr28O70", "method": "Quenched from the melt with the learned potential PET-MAD, which also gave the vibrations, and relaxed with its cell in r²SCAN (our DFT code). The gap with vibrations is from one snapshot, so its difference from the gap at rest is noisy. A gap is at Γ. It passes over one filled level for every 20 anions, and up to as many empty ones that are spread over fewer than ten atoms. The optical permittivity is from r²SCAN in VASP.", "check_against_measurements": {"summary": "Barriers for holes were compared with 18 photoemission values from three groups, mostly of simple oxides on GaN. A change of insulator within one group's values was 0.63 eV off, against 1.03 eV for predicting no change, but among the metal oxides alone it was hardly better than predicting no change. Barriers for electrons failed the same check (1.6 eV off, no better than no change), and oxynitrides, the interface's own dipole and the other properties are unchecked.", "properties": {"barrier for holes": {"bar": "missed, with an error in a change of 0.63 eV, where 0.5 was allowed and predicting no change gives 1.03", "least_change_taken_as_resolved": "0.65 eV"}}, "failed": {"barrier for electrons": "an error in a change of 1.63 eV, against a bar of 0.50 and 1.60 for predicting no change"}}, "known_limit": "Against 12 measured cases on GaN and SiC, ten of this method's conduction edges were within about 0.8 eV, as often high as low. MgO's was about 3 eV too low, and that of an oxide of Al and Ti 1.5 eV too high. So a change in the barrier for electrons between insulators was no better than predicting none.", "caveats": ["By our own rule, a cell is partly crystallised if its cations' strongest Bragg peak is over half a perfect crystal's. Glassy ones have 0.15 to 0.4 of it, and some lie between.", "The hybrid's gaps of these glasses can miss those of real films by about 2 eV either way. Silica's is 9.9 eV against a measured 8.9 (Afanas'ev and Stesmans, 2000), and MgO's barriers on GaN are 2.3 eV for holes and 0.1 for electrons, against a measured 1.2 and 2.8 (Supardan and colleagues, 2019)."], "quench_ps": 13.8, "partly_crystallised": false, "density_g_cm3": 4.723, "optical_permittivity_zz": 4.35, "gap_ev": {"r2scan": 3.976, "hse06": 5.178, "dielectric_dependent_pbe0": 5.752, "dielectric_dependent_pbe0_with_vibrations": 5.577}, "cations": {"Ti": {"anions_around": 5.0, "median_bond_angstrom": 1.867}, "Zr": {"anions_around": 6.321, "median_bond_angstrom": 2.128}}, "largest_force_left_ev_angstrom": 0.049, "structure_from_learned_potential": {"lattice_angstrom": [[11.18, 0.0, 0.0], [0.0, 11.18, 0.0], [0.0, 0.0, 11.18]], "sites_fractional": [["Zr", 0.1749, 0.7684, 0.5059], ["O", 0.3796, 0.8733, 0.9417], ["Zr", 0.2023, 0.2743, 0.059], ["Zr", 0.4184, 0.6057, 0.5749], ["Ti", 0.9254, 0.1833, 0.4257], ["O", 0.1214, 0.7688, 0.3415], ["O", 0.0948, 0.9491, 0.1802], ["Zr", 0.1945, 0.1148, 0.4859], ["Zr", 0.7409, 0.7015, 0.4859], ["O", 0.783, 0.058, 0.4455], ["Zr", 0.7032, 0.3566, 0.265], ["O", 0.2273, 0.5943, 0.5379], ["O", 0.4632, 0.0018, 0.646], ["O", 0.961, 0.0019, 0.9556], ["O", 0.8414, 0.1682, 0.0223], ["O", 0.0089, 0.7946, 0.0408], ["O", 0.4941, 0.0861, 0.0224], ["Zr", 0.485, 0.2623, 0.0569], ["O", 0.2169, 0.4489, 0.282], ["O", 0.1447, 0.5492, 0.8452], ["O", 0.9891, 0.9744, 0.7412], ["Zr", 0.6218, 0.3062, 0.7706], ["O", 0.8116, 0.5464, 0.4428], ["Ti", 0.568, 0.6642, 0.2211], ["Ti", 0.4085, 0.9377, 0.5094], ["O", 0.0046, 0.2077, 0.8259], ["Zr", 0.0209, 0.4404, 0.2396], ["O", 0.3848, 0.5785, 0.961], ["O", 0.6518, 0.7683, 0.3249], ["O", 0.6531, 0.305, 0.0933], ["O", 0.527, 0.2638, 0.2793], ["O", 0.689, 0.4474, 0.6683], ["O", 0.7873, 0.2667, 0.8211], ["O", 0.558, 0.863, 0.8004], ["Ti", 0.9756, 0.849, 0.8782], ["O", 0.6826, 0.4408, 0.9001], ["O", 0.1736, 0.1466, 0.6609], ["Zr", 0.7961, 0.5523, 0.7996], ["Ti", 0.7046, 0.8025, 0.7534], ["O", 0.0253, 0.7976, 0.591], ["O", 0.8676, 0.8228, 0.3987], ["O", 0.5819, 0.6494, 0.5417], ["Zr", 0.2962, 0.5442, 0.1458], ["Zr", 0.9117, 0.9351, 0.5678], ["O", 0.1261, 0.4601, 0.075], ["Zr", 0.718, 0.9459, 0.3166], ["O", 0.8526, 0.4151, 0.1621], ["O", 0.6365, 0.5204, 0.2351], ["Zr", 0.8056, 0.3425, 0.9985], ["O", 0.8032, 0.893, 0.842], ["O", 0.5703, 0.7236, 0.0723], ["O", 0.3779, 0.7738, 0.5057], ["O", 0.3154, 0.264, 0.5212], ["Zr", 0.1304, 0.0659, 0.8256], ["Zr", 0.8428, 0.0919, 0.8352], ["O", 0.9307, 0.6862, 0.8638], ["O", 0.1461, 0.8827, 0.876], ["O", 0.0181, 0.0394, 0.4662], ["O", 0.0311, 0.4705, 0.4125], ["O", 0.6552, 0.6686, 0.8426], ["Zr", 0.4717, 0.0201, 0.8568], ["O", 0.8517, 0.2277, 0.2921], ["O", 0.8764, 0.2811, 0.5399], ["O", 0.7945, 0.6825, 0.6644], ["Zr", 0.9772, 0.0863, 0.1174], ["Zr", 0.0455, 0.3847, 0.7831], ["O", 0.8672, 0.9592, 0.2047], ["O", 0.4114, 0.6322, 0.2446], ["O", 0.6037, 0.0126, 0.2084], ["O", 0.6677, 0.3608, 0.444], ["O", 0.1541, 0.1036, 0.0073], ["Zr", 0.3091, 0.2679, 0.7199], ["O", 0.5551, 0.2292, 0.6061], ["Zr", 0.985, 0.8078, 0.2389], ["Ti", 0.3084, 0.5385, 0.8237], ["O", 0.9839, 0.6187, 0.1837], ["Zr", 0.4887, 0.7289, 0.9145], ["O", 0.1617, 0.3797, 0.6499], ["Zr", 0.214, 0.8714, 0.0547], ["O", 0.5618, 0.9761, 0.4424], ["O", 0.3415, 0.9054, 0.1759], ["O", 0.6339, 0.0991, 0.7913], ["Zr", 0.6442, 0.0571, 0.5939], ["O", 0.3897, 0.4412, 0.7107], ["O", 0.3534, 0.0639, 0.3933], ["Zr", 0.0401, 0.6123, 0.0008], ["O", 0.4085, 0.4648, 0.4572], ["O", 0.4737, 0.2763, 0.8704], ["O", 0.8157, 0.0772, 0.657], ["O", 0.2065, 0.6899, 0.0703], ["O", 0.9277, 0.4647, 0.9216], ["O", 0.3774, 0.668, 0.7515], ["O", 0.9174, 0.4671, 0.6809], ["Ti", 0.8046, 0.4264, 0.5508], ["O", 0.3175, 0.1022, 0.8172], ["O", 0.2143, 0.3206, 0.871], ["Zr", 0.4298, 0.044, 0.2223], ["O", 0.7204, 0.8762, 0.5954], ["O", 0.0529, 0.2557, 0.1575], ["O", 0.2349, 0.941, 0.5398], ["Zr", 0.1944, 0.4258, 0.4681], ["O", 0.091, 0.2449, 0.4101], ["O", 0.3563, 0.3885, 0.0755], ["Zr", 0.4897, 0.3089, 0.4486], ["O", 0.3343, 0.1832, 0.1503]]}, "structure_after_r2scan": {"lattice_angstrom": [[11.151, -0.251, 0.09], [-0.251, 11.367, -0.38], [0.09, -0.38, 11.14]], "sites_fractional": [["Zr", 0.1875, 0.7604, 0.4859], ["O", 0.382, 0.8768, 0.9457], ["Zr", 0.1927, 0.2904, 0.065], ["Zr", 0.4103, 0.5832, 0.5781], ["Ti", 0.9416, 0.1626, 0.4337], ["O", 0.1242, 0.76, 0.3252], ["O", 0.0896, 0.9593, 0.1841], ["Zr", 0.2196, 0.1145, 0.4919], ["Zr", 0.7337, 0.6907, 0.4745], ["O", 0.7926, 0.0441, 0.4533], ["Zr", 0.6781, 0.4, 0.264], ["O", 0.2252, 0.589, 0.5311], ["O", 0.463, 0.9946, 0.6617], ["O", 0.935, 0.9914, 0.9698], ["O", 0.848, 0.1798, 0.0253], ["O", 0.0138, 0.7947, 0.0411], ["O", 0.5065, 0.1053, 0.0231], ["Zr", 0.4773, 0.2829, 0.0514], ["O", 0.2014, 0.475, 0.2892], ["O", 0.1405, 0.5463, 0.8425], ["O", 0.9945, 0.9627, 0.7492], ["Zr", 0.6355, 0.3019, 0.7635], ["O", 0.7905, 0.5313, 0.4138], ["Ti", 0.5499, 0.6895, 0.2199], ["Ti", 0.4239, 0.9149, 0.5241], ["O", 0.0025, 0.199, 0.8178], ["Zr", 0.0117, 0.4585, 0.2393], ["O", 0.385, 0.5869, 0.9675], ["O", 0.6468, 0.7748, 0.33], ["O", 0.647, 0.3325, 0.084], ["O", 0.5186, 0.284, 0.2585], ["O", 0.6972, 0.4359, 0.6567], ["O", 0.7941, 0.2627, 0.8239], ["O", 0.5621, 0.8606, 0.8035], ["Ti", 0.971, 0.8522, 0.8844], ["O", 0.6915, 0.4423, 0.8897], ["O", 0.1851, 0.1308, 0.6701], ["Zr", 0.7988, 0.5525, 0.7916], ["Ti", 0.7009, 0.7918, 0.743], ["O", 0.0488, 0.8033, 0.5795], ["O", 0.8722, 0.8114, 0.4012], ["O", 0.5731, 0.6293, 0.5288], ["Zr", 0.2866, 0.5613, 0.1493], ["Zr", 0.92, 0.9236, 0.568], ["O", 0.1225, 0.4755, 0.0773], ["Zr", 0.7172, 0.9471, 0.3134], ["O", 0.8436, 0.4046, 0.1804], ["O", 0.6063, 0.5454, 0.2247], ["Zr", 0.8058, 0.3461, 0.999], ["O", 0.8037, 0.883, 0.8289], ["O", 0.5681, 0.7476, 0.0755], ["O", 0.3814, 0.7602, 0.5324], ["O", 0.3489, 0.2359, 0.5665], ["Zr", 0.131, 0.068, 0.8317], ["Zr", 0.8428, 0.0872, 0.8425], ["O", 0.9261, 0.6854, 0.863], ["O", 0.1445, 0.8967, 0.8897], ["O", 0.0317, 0.0327, 0.4803], ["O", 0.0085, 0.4504, 0.4198], ["O", 0.6492, 0.6631, 0.8326], ["Zr", 0.4714, 0.0166, 0.8616], ["O", 0.8963, 0.1638, 0.2864], ["O", 0.8704, 0.2752, 0.5282], ["O", 0.7924, 0.6698, 0.6476], ["Zr", 0.9719, 0.0928, 0.1287], ["Zr", 0.0397, 0.3752, 0.7762], ["O", 0.8581, 0.9368, 0.199], ["O", 0.3927, 0.6663, 0.2553], ["O", 0.6055, 0.0298, 0.2257], ["O", 0.6661, 0.3447, 0.4316], ["O", 0.1252, 0.1247, 0.0128], ["Zr", 0.3167, 0.2641, 0.7422], ["O", 0.5856, 0.213, 0.5974], ["Zr", 0.9809, 0.8094, 0.2365], ["Ti", 0.3053, 0.5426, 0.8296], ["O", 0.9664, 0.6235, 0.1755], ["Zr", 0.4903, 0.734, 0.9145], ["O", 0.1595, 0.3684, 0.6456], ["Zr", 0.2118, 0.875, 0.0616], ["O", 0.5614, 0.9683, 0.4517], ["O", 0.3377, 0.9296, 0.1806], ["O", 0.6402, 0.0947, 0.7954], ["Zr", 0.6551, 0.0493, 0.6022], ["O", 0.3839, 0.4439, 0.7177], ["O", 0.3783, 0.1286, 0.3757], ["Zr", 0.0377, 0.6159, 0.9954], ["O", 0.3915, 0.4301, 0.4636], ["O", 0.4765, 0.2838, 0.859], ["O", 0.8289, 0.0651, 0.6619], ["O", 0.2063, 0.6972, 0.0671], ["O", 0.928, 0.4656, 0.9224], ["O", 0.3764, 0.6657, 0.7564], ["O", 0.9206, 0.4624, 0.6764], ["Ti", 0.8121, 0.4202, 0.5329], ["O", 0.3192, 0.1037, 0.841], ["O", 0.203, 0.3246, 0.8777], ["Zr", 0.4355, 0.072, 0.206], ["O", 0.7186, 0.8624, 0.5907], ["O", 0.0501, 0.2825, 0.1717], ["O", 0.2653, 0.9387, 0.4846], ["Zr", 0.1764, 0.419, 0.4658], ["O", 0.1153, 0.2354, 0.4253], ["O", 0.3522, 0.4063, 0.0843], ["Zr", 0.4859, 0.2795, 0.4443], ["O", 0.3269, 0.1944, 0.1279]]}, "run_times": ["r²SCAN and HSE06 on the channel's crystal in our DFT code (4 atoms): 11 s on 16 vCPUs (Intel Xeon).", "melt, quench and vibrations of the glass with PET-MAD, 6 runs (105 atoms): 2,358 to 2,592 s each on 4 vCPUs (AMD EPYC).", "r²SCAN relaxation of the glass in our DFT code, 6 runs (105 atoms): 241 to 847 s each on 16 vCPUs (AMD EPYC, Intel Xeon).", "levels of the glass in our DFT code, once with HSE06 and twice with dielectric-dependent PBE0, 6 runs (105 atoms): 270 to 961 s each on 16 vCPUs (AMD EPYC, Intel Xeon).", "melt and quench of the insulator on the channel with PET-MAD, 10 runs (282 atoms): 714 to 2,606 s each on 16 vCPUs (AMD EPYC, Intel Xeon).", "r²SCAN relaxation of the stack in our DFT code, 10 runs (372 atoms): 401 to 894 s each on 16 vCPUs (AMD EPYC, Intel Xeon)."]}